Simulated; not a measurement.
{"formula": "CaCuZn", "space_group": "Pmma", "property": "orbital make-up of the electronic states", "method": {"name": "r²SCAN, with Löwdin's projections of the states", "program": "our DFT code", "known_error": "In our tests on 61 crystals, our DFT code and VASP agreed within 0.05 eV on a centre and 1 point on a share nine times in ten, but another choice of orbitals often changes a share by 10 to 60% of itself, and typically moves a centre by 0.1 eV, or by 0.3 for an early metal's d and 0.7 for a metal's p."}, "notes": ["Our DFT code projects the states on free atoms' orbitals, made orthogonal by Löwdin's method, and our own script averages over energy, so counts and shares are approximate.", "A shell's centre is the mean energy of the middle 80% of its filled states, over all its element's atoms, and its marks are the means around their 10% and 90% points. Its count includes its share of the bonds, so a formally empty shell has one too.", "In our tests against measurement (in arXiv:1505.05245 and arXiv:2007.11150), r²SCAN put the d states of Zn and Cd 1.6 to 3.2 eV too high.", "Energies are from the Fermi level, and states are counted down to −12 eV, or −17 for Zn 3d. A shell may have gaps between its marks, so its centre is a mean and needn't be a level. Weight in a distant band can pull a mark far out, and the centre too.", "Densities of states are of both spins, and are converged to about 5%, except beside narrow peaks and in dips. Those at the Fermi level are averaged over about 0.1 eV, so beside a steep edge they take in its tail.", "The empty d shell of Ca is projected on for the shares, and not for the counts.", "The d shell of Ca is wide enough to take in part of the neighbours' states, so its weight at the Fermi level can be too high."], "caution": "Some of these results are doubtful; see the notes after them.", "structure": {"cell": {"a": 4.275, "b": 3.893, "c": 7.411}, "sites": [["Ca", "2e", 0.25, 0, 0.2339], ["Cu", "2f", 0.25, 0.5, 0.9188], ["Zn", "2f", 0.25, 0.5, 0.5881]], "relaxed_in": "r²SCAN", "starting_structure": "a calculated one from the Alexandria database"}, "values": {"filled_shells": {"Cu 3d": {"electrons_per_atom": 9.9, "centre_eV": -3.01, "lower_mark_eV": -3.6, "upper_mark_eV": -2.3}, "Zn 3d": {"electrons_per_atom": 10.0, "centre_eV": -7.46, "lower_mark_eV": -7.9, "upper_mark_eV": -7.1}}, "states_at_the_fermi_level_per_eV_per_atom": 0.5, "mean_states_per_eV_per_atom_in_ranges_from_the_fermi_level": {"−1.5 to 0 eV": 0.38, "−0.3 to 0 eV": 0.48, "0 to 0.3 eV": 0.55, "0 to 1.5 eV": 0.56}, "shares_at_the_fermi_level_percent": {"Ca 3d": 33, "Cu 3d": 4, "the rest": 62}, "states_at_the_fermi_level_per_eV_per_atom_of_its_element": {"Ca 3d": 0.49, "Cu 3d": 0.065, "Zn 3d": 0.006}}, "ground_state": {"method": "r²SCAN", "program": "our DFT code", "energy_above_hull_meV_per_atom": 45, "magnetic_order": "none"}, "notes_on_the_results": {"notes": ["Within 1.5 eV of the Fermi level the density of states, per eV and atom and averaged over about 0.1 eV, is highest (0.60) at +0.65 eV. Within 1.5 eV of the Fermi level it is lowest (0.29) at −1.05 eV.", "The rest of the states lies in shells that aren't named, such as most elements' outer s, or in no orbital, as between the atoms. At the Fermi level it is so large that the named shells are a poor description. Most metals' empty p shells aren't projected on, so their neighbours' counts and shares take in part of that weight.", "The remaining notes are on the crystal's structure and ground state.", "Another structure of this formula, one built by analogy with a form of CaAgZn, in space group C2/m, lies 27 meV per atom below the crystal."]}, "run_times": {"this_property": ["Our DFT code, r²SCAN single point with density of states, 2 runs (6 atoms, 360 k-points, 2,295-point k-mesh for the density of states): 14 to 19 s each on 16 vCPUs (Intel Xeon).", "Of these, the runs added for the analysis of the shells (methods run: r²SCAN) used 5.1 vCPU-minutes.", "Of these, the runs added for the analysis of the Fermi level (methods run: r²SCAN) used 3.7 vCPU-minutes.", "A calculation may also rest on runs that weren't added for it."]}}